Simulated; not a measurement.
{"formula": "ZrCrMn", "space_group": "Pm", "property": "relaxed structure and formation energy", "method": {"name": "r²SCAN", "program": "dft", "known_error": "On magnetic metals in our tests, it missed measured formation enthalpies by 0.08 eV per atom and volumes by 2% on average. Its competing phases and elements may have used any of our builds. Put on one zero, their energies agreed within 0.13 meV per atom in nine of ten, but about one magnetic run in fifty ended in another state."}, "notes": ["A learned potential took the relaxation's first steps, and DFT finished it. No distortion of lower symmetry was looked for, except any that an order of spins or orbitals brings, so the crystal may be unstable against one.", "The hull is built from a list of measured and predicted phases of these elements, in the same method. Most of those were relaxed by a learned potential and then loosely by DFT, which in a few left the potential's cell as it was.", "In our tests the cohesive energies of 22 transition metals missed by 0.4 eV per atom on average, and a compound carries its elements' errors in proportion.", "The states at the Fermi level are averaged over about 0.1 eV.", "A label such as Zr1 counts that element's sites, in the structure's order.", "r²SCAN puts the magnetic metals Cr, Fe and Co too low in energy beside many of their compounds, so one that has been made can seem unstable, most of all where that element is among its competing phases. In our tests, the formation energies of CoSb, Co₂P, Zr₂Co, HfCo₂, FeGe, FeSi and Cr₃Si lay about 0.1 to 0.2 eV per atom above measured ones, but those of Pt's alloys with Cr or Fe (CrPt₃, FePt, FePt₃ and Fe₃Pt) lay about as far below.", "A non-collinear magnetic order, of which none was calculated, may be lower.", "r²SCAN can give a metal moments that are too large, or that the real one lacks, and can choose the wrong order.", "r²SCAN's large moments on Cr or Mn made several metals' volumes over 5% too large in our tests."], "values": {"formation_energy_eV_per_atom": -0.026, "energy_above_hull_meV_per_atom": 59, "cohesive_energy_eV_per_atom": 4.16, "band_gap_eV": 0.0, "states_at_fermi_level_per_eV_per_atom": 0.69, "unenhanced_sommerfeld_coefficient_mJ_per_K2_per_mol_of_atoms": 1.62, "density_g_per_cm3": 6.6, "volume_Å3_per_atom": 16.62, "magnetic_order": "ferrimagnetic", "kind_of_order_is_decided_in_this_method": true, "net_moment_μB_per_formula_unit": 0.02, "dimensions_of_bonding": 3, "is_polar": true, "nearest_neighbours_Å": {"Cr–Mn": 2.51, "Cr–Cr": 2.52, "Mn–Mn": 2.52, "Zr–Mn": 2.95}, "neighbours": {"Zr1": "5 Mn at 2.95 to 3.11 Å, 7 Cr at 2.98 to 3.10 Å and 4 Zr (1 at 3.16, 2 at 3.19 and 1 at 3.20 Å)", "Zr2": "7 Mn at 2.95 to 3.13 Å, 5 Cr at 2.96 to 3.07 Å and 4 Zr (3 at 3.19 and 1 at 3.20 Å)", "Cr1": "2 Mn at 2.51 and 2.66 Å, 4 Cr (1 at 2.52, 1 at 2.65 and 2 at 2.71 Å) and 6 Zr (2 at 2.96, 2 at 3.06 and 2 at 3.09 Å) [icosahedron]", "Cr2": "4 Cr (1 at 2.52, 2 at 2.60 and 1 at 2.65 Å), 2 Mn at 2.63 and 2.64 Å and 6 Zr (2 at 2.98, 2 at 3.07 and 2 at 3.08 Å) [icosahedron]", "Cr3": "4 Mn (2 at 2.57, 1 at 2.59 and 1 at 2.69 Å), 2 Cr at 2.60 and 2.71 Å and 6 Zr at 2.98 to 3.10 Å [icosahedron]", "Mn1": "6 Cr at 2.51 to 2.66 Å and 6 Zr (2 at 2.99, 2 at 3.07 and 2 at 3.09 Å) [icosahedron]", "Mn2, Mn3 and Mn4": "4 Mn at 2.52 to 2.66 Å, 2 Cr at 2.57 to 2.69 Å and 6 Zr at 2.95 to 3.13 Å [icosahedron]"}, "lowest_mixture_of_other_formulas": [{"formula": "ZrMn2", "space_group": "P6_3/mmc", "share_of_atoms": 0.5, "formation_energy_eV_per_atom": -0.171, "structure_is_from": "the Materials Project"}, {"formula": "Cr", "share_of_atoms": 0.333}, {"formula": "Zr", "share_of_atoms": 0.167}], "energy_above_that_mixture_meV_per_atom": 59}, "structure": {"cell": {"a": 5.173, "b": 8.503, "c": 5.177, "beta": 118.82}, "sites": [["Zr", "2c", 0, 0.1861, 0], ["Zr", "2c", 0.3354, 0.3124, 0.6622], ["Cr", "1a", 0.4871, 0, 0.519], ["Cr", "1a", 0.9946, 0, 0.5089], ["Cr", "2c", 0.6704, 0.2519, 0.3282], ["Mn", "1a", 0.4942, 0, 0.008], ["Mn", "1b", 0.3494, 0.5, 0.1509], ["Mn", "1b", 0.8492, 0.5, 0.6505], ["Mn", "1b", 0.8575, 0.5, 0.1404]], "relaxed_in": "r²SCAN", "before_relaxation": {"source": "a calculated one from the Materials Project", "space_group": "Amm2", "cell": {"a": 8.103, "b": 5.022, "c": 8.754}, "sites": [["Zr", "4c", 0.1905, 0, 0], ["Zr", "4c", 0.314, 0, 0.3334], ["Cr", "4c", 0.2595, 0, 0.6657], ["Cr", "4d", 0, 0.2493, 0.2508], ["Mn", "2a", 0, 0, 0.4995], ["Mn", "2b", 0.5, 0, 0.8367], ["Mn", "4e", 0.5, 0.2442, 0.082]]}}, "notes_on_the_results": {"notes": ["The crystal's relaxation began in space group Amm2 with 12 atoms in the primitive cell, and didn't keep that symmetry.", "The formation energy is relative to ω-Zr (lower in r²SCAN than its usual form), antiferromagnetic bcc Cr and antiferromagnetic δ-Mn (lower in r²SCAN than its usual form).", "Another structure of this formula, one from the Materials Project in space group Amm2, lies 2 meV per atom above the crystal, which counts as a tie, and has nearly the same volume."]}, "run_times": {"relaxation_and_ground_state": ["The learned potential PET-OMat, first guess at the structure, which DFT may not use (12 atoms): 12 s on 4 vCPUs (AMD EPYC).", "r²SCAN single point, 2 runs (12 atoms, spin-polarised): 91 s (75 k-points) and 2.6 min (180 k-points, light settings) on 4 vCPUs.", "r²SCAN relaxation, 11 runs (spin-polarised): from 19 s (12 atoms, 180 k-points, 2 steps) to 90 s (12 atoms, 180 k-points, 7 steps) on 16 vCPUs (AMD EPYC), summing to 8.8 min.", "r²SCAN single point, 22 runs (12 atoms, 180 k-points, spin-polarised, light settings): 21 to 50 s each on 4 vCPUs, summing to 13 min.", "r²SCAN single point, 64 runs (spin-polarised): from 9 s (12 atoms, 180 k-points, light settings) to 86 s (12 atoms, 480 k-points) on 16 vCPUs, summing to 27 min.", "r²SCAN single point with band energies (12 atoms, 480 k-points, bands at 326 k-points, spin-polarised): 1.8 min on 16 vCPUs (AMD EPYC).", "Together these used 11 vCPU-hours."]}}